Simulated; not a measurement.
{"formula": "Cu4Se5S", "space_group": "Pmmn", "property": "electric field gradients and quadrupole couplings", "method": {"name": "r²SCAN", "program": "dft", "known_error": "In our tests on 74 crystals, 83 quadrupole couplings of various elements lay typically 10% from the measured ones, and within 25% four times in five, though small ones can be far off."}, "notes": ["The gradients are for atoms at rest. Vzz is the tensor's principal value of largest size. A coupling is the size of eQVzz/h, for the isotope's tabulated quadrupole moment Q (Stone, IAEA, INDC(NDS)-0833, 2021). A site's number counts its element's sites in the structure's order."], "caution": "Some of these results are doubtful; see the notes after them.", "values": {"sites": {"Cu1": {"Vzz_1e21_V_per_m2": -0.72, "asymmetry": 0.98, "isotope": "63Cu", "quadrupole_coupling_size_MHz": 3.81, "highest_NQR_line_MHz": 2.19}, "Cu2": {"Vzz_1e21_V_per_m2": 6.05, "asymmetry": 0.84, "Vzz_axis": "along b", "isotope": "63Cu", "quadrupole_coupling_size_MHz": 32.2, "highest_NQR_line_MHz": 17.9}, "Se1": {"Vzz_1e21_V_per_m2": 17.4, "asymmetry": 0.71}, "Se2": {"Vzz_1e21_V_per_m2": 34.7, "asymmetry": 0.04}, "S": {"Vzz_1e21_V_per_m2": 5.52, "asymmetry": 0.69, "isotope": "33S", "quadrupole_coupling_size_MHz": 9.27, "highest_NQR_line_MHz": 4.99}}}, "structure": {"origin_choice": 2, "cell": {"a": 7.567, "b": 8.054, "c": 6.335}, "sites": [["Cu", "4e", 0.25, 0.508, 0.0043], ["Cu", "4f", 0.5123, 0.25, 0.5827], ["Se", "2a", 0.25, 0.25, 0.7881], ["Se", "8g", 0.0013, 0.6034, 0.7601], ["S", "2b", 0.25, 0.75, 0.21]], "relaxed_in": "r²SCAN", "starting_structure": "a calculated one from the Alexandria database"}, "ground_state": {"method": "r²SCAN", "program": "dft", "energy_above_hull_meV_per_atom": 71, "magnetic_order": "none"}, "notes_on_the_results": {"notes": ["At Cu1, a coarser mesh of k-points changes the gradient by 10%.", "By Löwdin's projections, Cu1's d orbitals hold 9.61 electrons, and dxy + dx²−y² − (dxz + dyz)/2 − dz² is +0.02, with z along the axis of Vzz; Cu2's d orbitals hold 9.68 electrons, and dxy + dx²−y² − (dxz + dyz)/2 − dz² is −0.02, with z along the axis of Vzz. These counts move charge from anions to cations, so they compare only between sites with like neighbours, and to about 0.03 electron. A positive imbalance makes Vzz more positive, but uneven p orbitals, which aren't counted, often outweigh it.", "At Se1, Se2 and S, a coarser mesh of k-points may change the gradient by up to a quarter, or by 0.04 × 10²¹ V/m² where it is small.", "Where the asymmetry is near 1, Vzz's sign and axis say little."]}, "run_times": {"this_property": ["r²SCAN single point with electric field gradients, 2 runs (20 atoms): 27 s (240 k-points) and 39 s (504 k-points) on 16 vCPUs (AMD EPYC).", "r²SCAN single point (20 atoms, 240 k-points): 37 s on 16 vCPUs (AMD EPYC).", "Together these used 27 vCPU-minutes."]}}